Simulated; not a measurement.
{"what": "Modifying a surface, as before an etch: added I, on bare InP(110)", "coverage": "18 I atoms in the cell, which is 12.2 per nm², or 3 for each (1×1) cell of the unreconstructed face", "series": "The coverage changes, through 2, 4, 6, 8, 12, 16 and 18 in the cell.", "method": "Plane-wave PAW DFT in our DFT code, with a smooth cutoff centred on 570 eV, a Γ-centred 3×3 mesh, a dipole correction, and Gaussian smearing of 0.02 eV, extrapolated to zero. Slabs and gases were relaxed in r²SCAN+rVV10. RPBE, rev-vdW-DF2 and HSE06 are single points on the r²SCAN+rVV10 structures and lattice, and of those only rev-vdW-DF2 has dispersion. The cell keeps the untreated lattice, so a modified layer can be strained. Energies have no zero-point, thermal or spin–orbit terms, and none is a barrier. Each slab's energy had a search for lower electronic states, spin-polarised ones included (a lighter one in HSE06). Each gas is the lowest of a few shapes, in each functional's own lowest spin, which needn't be the measured ground state.", "starting_surface": "In₃₀P₃₀, over 147.0 Å². The slab was cut from the bulk crystal, with 5 atomic layers and a bare, relaxed back. The lowest 2 are held.", "search": "Basin hopping with short anneals, on the learned potentials PET-MAD-XS and PET-MAD-S (1.6), which have no spin, tried 17,296 structures, with the added atoms on the surface, in its bonds and beneath it. From the lowest, 400 more were tried on another learned potential. In at least one round the lowest there didn't count, as part of its layer had come off or stood too high. The lowest structures at a neighbouring coverage (after a further search) and with other added elements were also tried here, first on a learned potential. The surface's own atoms could move, but none was added or lost. A structure didn't count if a molecule had come off, if two like added atoms had bonded, if one lay among the held atoms, or if it stood over 6 Å above the starting top. As that limit had refused lower structures here, a last search of 5,007 more, and then on the other potential, allowed 9 Å. DFT calculated 29 of them and relaxed 15, with PET-MAD-S choosing the optimiser's steps. The lowest in this cell needn't be the real surface's form, nor one that it can reach.", "known_errors": "This kind's check against measurements passed for structures, and missed for energies and levels. In r²SCAN+rVV10, 25 bond lengths of adatoms on metals, Si and Ge were off by a mean 1.3% (0.03 Å), and the commonest site was right in all 30 layers, though for I on Ni(100) the lowest structure was a rebuilt one, and not the measured overlayer. It overbound H, O, Cl and I on metals by a mean 12% of the bond to the free atom (0.41 eV in 14 cases, against a mark of 8%), and by 28% in the four with a halogen. On those 14, rev-vdW-DF2 erred by 12% and RPBE by 5%. They take the lowest calculated coverage, which can be below the measured one. In r²SCAN+rVV10, eight changes of a work function, ionisation energy or electron affinity were off by a mean 38% (0.51 eV, against a mark of 25%), and 11 of 12 measured signs were right. The largest error was 87% (2.6 eV), for O on diamond, where the search found a rebuilt layer that the real surface needn't have. No binding energy was checked on a semiconductor. Against nine measured enthalpies of reactions among main-group gases, the bare electronic energies were off by a mean 2% (0.16 eV) in r²SCAN+rVV10, 8% in RPBE, 5% in rev-vdW-DF2 and 2% in HSE06. Against four of tungsten's fluorides, which also lack spin–orbit coupling, r²SCAN+rVV10 overbound by a mean 7% (0.9 eV). Removal energies haven't been checked against measurements, and aren't etch rates. They can jump by several eV between coverages, with how well the hole heals. Of about 1,600 whose remaining atoms another calculation also reached, a fifth were over 10% lower with the rest in its lowest known form. RPBE's removal energies can be far below the others'. In one test each on Si, TiN and HfO₂, relaxing the slabs in RPBE at its own volume raised them by 1, 5 and 19% (up to 0.65 eV), which closed under a fifth of that difference. A second search, twice as hard and from another seed, ended over 0.05 eV a cell above or below the first in 3 of 78 plain overlayers, and in 33 of 76 rebuilt layers. Those 33 differed by a median 3% of the mean reaction energy (0.04 eV), and four by over 10%. On the same structures and one k-point, VASP differed from our DFT code by a mean 0.7% in both 173 reaction energies (0.01 eV) and 100 removal energies (0.03 eV). Lower structures can still have been missed. A rebuilt layer's shift of levels depends on the structure that its search ended in, which all the methods share. In 76 such layers a second search moved it by a mean 22% (0.24 eV) in r²SCAN+rVV10, and by up to 2 eV, with a change of sign. It moved 78 plain overlayers' shifts by a mean 4%, and seven of those by 0.05 to 0.5 eV.", "lowest_structure_in_r²SCAN+rVV10": "Back bonds broken in the cell: 18. Added atoms that lie beneath a neighbour: 4. Atoms other than H, N, O, S and halogens that lie over 1.2 Å from the starting places that they best match: 9 In (up to 8.1 Å; 6 lifted by over 1.5 Å, and at most 7.2) and 9 P (up to 5.1 Å; 3 lifted by over 1.5 Å, and at most 4.0). With so many moved, another matching of the atoms could give far fewer broken and new bonds. New bonds among the surface's own atoms: 9 P–P and 2 In–P.", "reaction_energies_eV (negative is downhill)": [{"reaction": "1/2 I₂(g) → I(surface)", "mean_from_the_starting_surface": {"r²SCAN+rVV10": -1.07, "RPBE": -0.59, "rev-vdW-DF2": -0.97, "HSE06": -0.8}, "methods_on_its_sign": "they agree"}, {"reaction": "I(g) → I(surface)", "mean_from_the_starting_surface": {"r²SCAN+rVV10": -2.12, "RPBE": -1.58, "rev-vdW-DF2": -2.09, "HSE06": -1.83}, "methods_on_its_sign": "they agree"}, {"reaction": "HI(g) → I(surface) + 1/2 H₂(g)", "mean_from_the_starting_surface": {"r²SCAN+rVV10": -1.03, "RPBE": -0.55, "rev-vdW-DF2": -0.96, "HSE06": -0.72}, "methods_on_its_sign": "they agree"}], "taking_off_an_atom": {"about": "The energy to take one atom of the surface into the gas, alone or with ligands from within 5 Å. PET-MAD-S ranked up to 12 unlike atoms that have enough within that reach, mostly with only their own and the nearest others, and DFT relaxed what the easiest of those left behind. That had no further search, so each value is an upper bound on its reaction's energy in this cell. A lone atom was taken from a modified site. Bonds and moves are net changes, since a like atom can drop into the hole. Only these products were tried.", "from_this_surface": [{"leaves_as": "InI₂(g)", "its_unpaired_electrons_in_r²SCAN+rVV10": 1, "energy_eV": {"r²SCAN+rVV10": 2.7, "RPBE": 0.93, "rev-vdW-DF2": 2.23, "HSE06": 1.88}, "methods_on_the_sign": "they agree", "bonds_cut": {"In–P": 1, "In–I": 1}, "net_bonds_gained_by_the_rest": {"P–I": 1}, "its_ligands": "It had 2 of its 2 ligands already.", "atoms_tried": 2, "largest_move_of_the_rest_Å": 1.77, "doubts": ["Some of these results are doubtful; see the notes after them."], "notes_on_the_results": {"doubts": ["It has little or no gap in r²SCAN+rVV10, and the mesh was chosen for a slab with one."]}}, {"leaves_as": "InI₃(g)", "its_unpaired_electrons_in_r²SCAN+rVV10": 0, "energy_eV": {"r²SCAN+rVV10": 1.61, "RPBE": -0.06, "rev-vdW-DF2": 1.41, "HSE06": 0.67}, "methods_on_the_sign": "they disagree, though the two with dispersion agree", "bonds_cut": {"In–P": 1, "In–I": 2}, "net_bonds_gained_by_the_rest": {"In–I": 1}, "its_ligands": "It had 3 of its 3 ligands, but by the net change it left 1 of those behind, and took 1 from other atoms.", "atoms_tried": 2, "largest_move_of_the_rest_Å": 3.1}, {"leaves_as": "PI₃(g)", "its_unpaired_electrons_in_r²SCAN+rVV10": 0, "energy_eV": {"r²SCAN+rVV10": 2.62, "RPBE": 0.73, "rev-vdW-DF2": 1.83, "HSE06": 1.73}, "methods_on_the_sign": "they agree", "bonds_cut": {"P–P": 2, "In–P": 1, "In–I": 4}, "net_bonds_gained_by_the_rest": {"P–P": 1, "In–In": 1}, "its_ligands": "It had none of its 3 ligands, and took 3 from other atoms.", "atoms_tried": 2, "largest_move_of_the_rest_Å": 2.11}, {"leaves_as": "InI(g)", "its_unpaired_electrons_in_r²SCAN+rVV10": 0, "energy_eV": {"r²SCAN+rVV10": 2.2, "RPBE": 1.22, "rev-vdW-DF2": 1.69, "HSE06": 1.8}, "methods_on_the_sign": "they agree", "bonds_cut": {"In–P": 1, "In–I": 2}, "net_bonds_gained_by_the_rest": {"P–I": 1}, "its_ligands": "It had 1 of its 1 ligand already.", "atoms_tried": 2, "largest_move_of_the_rest_Å": 2.57}], "from_the_starting_surface": [{"leaves_as": "In(g)", "its_unpaired_electrons_in_r²SCAN+rVV10": 1, "energy_eV": {"r²SCAN+rVV10": 5.54, "RPBE": 4.17, "rev-vdW-DF2": 4.62, "HSE06": 5.3}, "methods_on_the_sign": "they agree", "bonds_cut": {"In–P": 3}, "net_bonds_gained_by_the_rest": {"P–P": 2, "In–P": -2}, "atoms_tried": 2, "largest_move_of_the_rest_Å": 1.55, "with_the_rest_in_its_lowest_known_form": {"about": "Another calculation reached a lower structure of the remaining atoms, by taking InO off the surface with added O (1 in the cell). Getting there from this one may take several hops, which weren't calculated.", "energy_eV": {"r²SCAN+rVV10": 5.02, "RPBE": 3.9, "rev-vdW-DF2": 4.41, "HSE06": 4.75}}}]}, "the_modified_layer": {"about": "All in r²SCAN+rVV10, as means over each group. For the surface's own atoms, two numbers are the values before and after the modification. Bonds are judged by distance. A back bond joins two of the starting surface's atoms, other than H and terminal groups, and counts as broken once it's 25% longer or another atom has gone into it. ICOHP (more negative for a stronger covalent bond, and not a bond energy) and the bond order ICOBI come from our DFT code's own, still provisional projection, and compare only between bonds of the same elements. Bader's charges are left out where their basins are in doubt. Löwdin's depend on the projection, and show only trends.", "added_atoms": [{"atoms": "12 I, bonded to 1 In", "height_over_those_Å": 1.88, "Bader_charge_e": -0.41, "Löwdin_charge_e": -0.08, "I–In": {"length_Å": 2.713, "range_Å": [2.67, 2.78], "ICOHP_eV": -4.8, "ICOBI": 0.89}}, {"atoms": "3 I, bonded to 2 In, with at least one of those over 0.6 Å above it", "height_over_those_Å": 0.54, "Bader_charge_e": -0.37, "Löwdin_charge_e": 0.03, "I–In": {"length_Å": 2.919, "range_Å": [2.78, 3.14], "ICOHP_eV": -3.22, "ICOBI": 0.6}}, {"atoms": "2 I, bonded to 2 In", "height_over_those_Å": 1.62, "Bader_charge_e": -0.4, "Löwdin_charge_e": -0.01, "I–In": {"length_Å": 2.895, "range_Å": [2.84, 2.96], "ICOHP_eV": -3.21, "ICOBI": 0.59}}, {"atoms": "1 I, bonded to 1 In, with at least one of those over 0.6 Å above it", "height_over_those_Å": -0.75, "Bader_charge_e": -0.46, "Löwdin_charge_e": -0.22, "I–In": {"length_Å": 2.73, "ICOHP_eV": -4.67, "ICOBI": 0.87}}], "lowest_and_highest_added_atom_over_the_starting_top_Å": [-2.19, 7.91], "mean_distance_to_the_nearest_like_added_atom_Å": {"I": 3.97}, "the_surface's_atoms": [{"atoms": "9 In, bonded to 1 I of the added atoms", "rise_Å": 0.17, "Bader_charge_e": [0.93, 1.02], "change_of_Löwdin_charge_e": -0.01, "back_bonds_an_atom": {"before": 4.0, "kept": 3.0, "broken": 1.0}, "kept_back_bonds": {"to": "P", "length_Å": [2.563, 2.589], "ICOHP_eV": [-4.36, -4.1], "ICOBI": [0.759, 0.716]}}, {"atoms": "1 lifted In, bonded to 1 I of the added atoms", "rise_Å": 3.02, "Bader_charge_e": [0.87, 1.05], "change_of_Löwdin_charge_e": -0.17, "back_bonds_an_atom": {"before": 3.0, "kept": 2.0, "broken": 1.0, "new": {"P": 1.0}}, "kept_back_bonds": {"to": "P", "length_Å": [2.509, 2.619], "ICOHP_eV": [-5.07, -3.94], "ICOBI": [0.967, 0.698]}}, {"atoms": "2 lifted In, bonded to 2 I of the added atoms", "rise_Å": 2.53, "Bader_charge_e": [0.87, 0.98], "change_of_Löwdin_charge_e": -0.16, "back_bonds_an_atom": {"before": 3.0, "kept": 1.5, "broken": 1.5, "new": {"P": 0.5}}, "kept_back_bonds": {"to": "P", "length_Å": [2.509, 2.563], "ICOHP_eV": [-5.07, -4.39], "ICOBI": [0.967, 0.811]}}, {"atoms": "3 lifted In, bonded to 3 I of the added atoms", "rise_Å": 5.04, "Bader_charge_e": [0.87, 1.09], "change_of_Löwdin_charge_e": -0.12, "back_bonds_an_atom": {"before": 3.0, "kept": 1.3, "broken": 1.7}, "kept_back_bonds": {"to": "P", "length_Å": [2.509, 2.601], "ICOHP_eV": [-5.07, -4.0], "ICOBI": [0.967, 0.695]}}], "broken_back_bonds_in_the_cell": 18}, "levels_eV": {"about": "The edges are the highest filled and lowest empty levels on the mesh, from the vacuum over the top face. The whole slab's are often states of its untreated back, so the upper half's take only levels with a third or more of their weight above about the starting slab's middle, and can jump by 1 eV or more as a level crosses that share. They are a thin slab's, which may be surface states, and aren't the bulk's ionisation energy or electron affinity.", "edges": {"r²SCAN+rVV10": {"before": {"whole_slab": [-5.41, -4.01], "upper_half": [-5.41, -4.01]}, "after": {"whole_slab": [-6.54, -6.02], "upper_half": [-6.54, -6.0]}}, "HSE06": {"before": {"whole_slab": [-5.6, -3.83], "upper_half": [-5.6, -3.83]}, "after": {"whole_slab": [-6.85, -6.04], "upper_half": [-6.85, -6.0]}}}, "rise_of_the_vacuum_level_over_the_held_atoms'_potential": {"r²SCAN+rVV10": 2.19, "RPBE": 2.08, "rev-vdW-DF2": 1.96, "HSE06": 2.39}}, "other_structures": {"others_that_r²SCAN+rVV10_relaxed_to_within_0.01_to_0.2_eV_a_cell": 0, "some_with_other_sites_or_bonds (which needn't be the next lowest)": [{"r²SCAN+rVV10_energy_above_this_one_eV_a_cell": 1.51, "added_atoms": "6 I bonded to 2 In, with at least one of those over 0.6 Å above it; 5 I bonded to 1 In; 5 I bonded to 2 In; 2 I bonded to 1 P. Broken bonds of the surface's own: 17. New ones: 10."}, {"r²SCAN+rVV10_energy_above_this_one_eV_a_cell": 1.53, "added_atoms": "6 I bonded to 1 In; 5 I bonded to 2 In; 4 I bonded to 2 In, with at least one of those over 0.6 Å above it; 2 I bonded to 1 P; 1 I bonded to 3 In. Broken bonds of the surface's own: 17. New ones: 10."}, {"r²SCAN+rVV10_energy_above_this_one_eV_a_cell": 1.85, "added_atoms": "7 I bonded to 1 In; 3 I bonded to 2 In; 3 I bonded to 2 In, with at least one of those over 0.6 Å above it; 3 I bonded to 3 In; 2 I bonded to 1 P. Broken bonds of the surface's own: 23. New ones: 15."}]}, "structure": {"about": "Relaxed in r²SCAN+rVV10, in Cartesian Å, and without its 24 deepest atoms.", "cell": [[12.486, 0.0, 0.0], [0.0, 11.772, 0.0], [0.0, 0.0, 28.0]], "added": ["I 8.99 6.01 18.69", "I 11.82 2.38 18.17", "I 7.40 2.09 17.62", "I 6.92 6.10 15.35", "I 11.36 7.43 15.21", "I 8.69 10.22 15.14", "I 3.06 7.83 15.13", "I 1.87 3.76 14.66", "I 4.88 0.61 14.31", "I 6.22 8.87 11.74", "I 10.36 8.95 11.60", "I 2.05 8.96 11.55", "I 2.07 1.57 10.91", "I 6.18 1.51 10.81", "I 10.42 1.34 10.50", "I 4.17 10.28 8.65", "I 8.28 10.24 8.62", "I 0.02 10.24 8.59"], "others": ["In 9.69 3.81 17.35", "In 7.50 0.87 15.06", "P 9.91 3.91 14.76", "P 10.85 1.99 14.28", "P 8.84 2.46 13.53", "In 10.26 6.08 13.15", "In 2.27 6.24 13.10", "In 6.27 6.12 12.74", "In 0.01 2.98 12.57", "P 0.04 5.50 11.88", "P 4.15 5.14 11.73", "P 8.38 5.14 11.66", "P 4.18 6.13 9.80", "P 0.00 6.13 9.78", "P 8.36 6.16 9.75", "In 6.27 7.65 9.13", "In 10.42 7.67 9.12", "In 2.11 7.61 9.12", "In 6.27 2.97 8.57", "In 2.11 3.01 8.53", "In 10.37 3.04 8.41", "P 0.01 4.45 8.38", "P 4.19 4.47 8.36", "P 8.30 4.51 8.32", "P 2.08 7.41 6.48", "P 10.42 7.43 6.48", "P 6.23 7.45 6.47", "P 2.09 1.53 6.42", "P 6.24 1.55 6.41", "In 4.18 0.05 6.37", "P 10.39 1.52 6.36", "In 8.30 0.05 6.36", "In 12.48 0.05 6.35", "In 0.01 5.95 6.31", "In 4.17 5.96 6.30", "In 8.31 6.00 6.27"]}, "run_times": ["r²SCAN+rVV10 relaxation of the starting surface in our DFT code, with other functionals' single points (60 atoms): 1,436 s on 16 vCPUs (AMD EPYC 9755).", "r²SCAN+rVV10 relaxations of a gas in our DFT code, with other functionals' single points, 9 runs (1 to 4 atoms): 29 to 1,968 s each on 8 vCPUs (AMD EPYC, AMD EPYC 9755).", "relaxations with the treatment undone, on the learned potential PET-MAD-S (1.6): 26 s on 16 vCPUs (Intel Xeon Platinum 8488C).", "r²SCAN+rVV10 relaxations of the surfaces that products leave behind, in our DFT code, with other functionals' single points (59 atoms): 3,367 s on 16 vCPUs (AMD EPYC).", "HSE06 single points in our DFT code, from r²SCAN+rVV10's states (59 atoms): 3,872 s on 32 vCPUs (AMD EPYC 9755).", "basin hopping on the learned potentials PET-MAD-XS and PET-MAD-S (1.6), 5 runs (78 atoms): 315 to 2,388 s each on 16 vCPUs (AMD EPYC, Intel Xeon).", "random changes to structures, with no calculation, 4 runs: 4 to 7 s each on 4 vCPUs (AMD EPYC, Intel Xeon).", "relaxations with a learned potential, and not DFT, 6 runs (78 atoms): 2 to 37 s each on one shared H100.", "r²SCAN+rVV10 relaxations of a coverage's candidates in our DFT code, with other functionals' single points (78 atoms): 4,749 s on 32 vCPUs (AMD EPYC).", "r²SCAN+rVV10 relaxations of a coverage's candidates in our DFT code, with other functionals' single points, 2 runs (78 atoms): 2,572 to 2,755 s each on 16 vCPUs (AMD EPYC).", "r²SCAN+rVV10 relaxations of the surfaces that products leave behind, in our DFT code, with other functionals' single points (74 atoms): 14,379 s on 32 vCPUs (AMD EPYC 9755).", "HSE06 single points in our DFT code, from r²SCAN+rVV10's states (75 atoms): 242 s on one H100."]}